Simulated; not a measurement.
{"formula": "Si(CN2)2", "space_group": "Pn-3m", "property": "point defect", "of": {"defect": "B on Si's site"}, "method": {"name": "r²SCAN supercell at one k-point, searched from several starting structures in PBEsol, corrected for its size, and set against HSE06's band edges, with the energies of the states that are stable or nearly so from a larger supercell of 126 atoms", "program": "VASP 6.6.1, with our DFT code for the band edges and the permittivity, and pydefect 0.10.1 for the correction", "known_error": "Twenty-four acceptors' levels were 0.26 eV from measured ones on average, and mostly too deep, and localised holes were up to 0.8 eV too deep; formation energies were 0.5 eV off for Schottky and Frenkel pairs, nearly all in halides, and a like calculation of neutral oxygen vacancies was 0.8 eV off; those tests had no larger supercell, with which 21 acceptors' error fell from 0.22 to 0.16 eV."}, "notes": ["Charges from +1 to −1 were calculated, in a supercell of 56 atoms whose images lie 11.5 Å apart. There, at one mean-value k-point, away from Γ, VASP relaxed nine defect structures with PBEsol, and then, with r²SCAN, the best at each charge that the defect held. A relaxation stops, often at its first step in the second functional, once it is predicted to gain under 4 meV more in the first or 8 meV in the second, and that gain is counted. One that runs out of steps may have up to 50 meV left. The size correction (after Kumagai and Oba) uses a static permittivity of 4.5.", "The remaining notes are on the crystal's structure and ground state.", "The gap in r²SCAN is typically 20 to 30% too narrow, by our tests."], "caution": "Some of these results are doubtful; see the notes after them.", "values": {"host_band_gap_eV": 5.57, "stable_charges": [0, -1], "further_charges_may_be_stable": true, "transition_levels": [{"charges": "0/-1", "above_valence_band_eV": 1.57, "below_conduction_band_eV": 4.0, "kind": "hole localised at the defect"}], "formation_energy_with_fermi_level_at_valence_band_top_eV": {"0": 2.37, "-1": 3.94}, "formation_energy_with_fermi_level_in_mid_gap_eV": 1.16, "growth_for_these_energies": {"chemical_potentials_from_elements_at_0_K_eV": {"B": -2.76, "Si": -2.99}, "in_equilibrium_with": ["the phases into which the crystal would decompose, in its place", "elemental C", "solid Si₃N₄ from the Materials Project", "solid BN from the Materials Project"]}, "unpaired_electrons": {"0": 1, "-1": 0}}, "structure": {"origin_choice": 2, "cell": {"a": 6.641}, "sites": [["Si", "2a", 0.25, 0.25, 0.25], ["C", "4b", 0, 0, 0], ["N", "8e", 0.1043, 0.1043, 0.1043]], "relaxed_in": "r²SCAN", "starting_structure": "a calculated one from the Materials Project"}, "ground_state": {"method": "r²SCAN", "program": "our DFT code", "energy_above_hull_meV_per_atom": 222, "magnetic_order": "none"}, "notes_on_the_results": {"notes": ["The perfect crystal gains by a distortion that a defect or a carrier set off in another calculation, so it is probably unstable at 0 K, and these numbers are for the undistorted form.", "Aligned by the mean electrostatic potential, HSE06's valence-band top lies 0.55 eV below r²SCAN's, and its conduction-band bottom 0.19 eV above r²SCAN's, whose gap is 4.82 eV with the supercell's settings. Unless it is said below, a deep level stays put while those edges move, so its depth changes by that edge's shift.", "With r²SCAN, VASP also relaxed the states that are stable or nearly so in a larger supercell, of 126 atoms whose images lie 14.9 Å apart, and corrected them likewise. That changed their energies by −0.10 eV at 0 with the hole trapped and −0.12 eV at −1. The results include those changes, while the structures, the relaxation that follows a capture and any other state's energy are the first cell's. Counting from the valence-band top, the first cell alone gave (0/−1) at 1.59 eV. A still larger cell might move the formation energy by up to as much again, either way.", "At the level (0/−1) the hole is localised on and around one N (one with 1 B and 1 C neighbours). Its energy is taken from the orbital that it empties, in the distorted cell with that orbital filled, since r²SCAN would spread it out, and moves with the valence-band top from r²SCAN to HSE06. It isn't known whether the defect can turn positive, since no starting structure put a second hole into the first one's distortion.", "At a charge of −1, it has 4 N at 1.53 Å, where Si had 4 N at 1.68 Å. At a charge of 0 the defect has the localised hole. 36% of its orbital is on one N, with 48% in all on three more N, up to 4.7 Å away. The first N's bond to C, of 1.19 Å, lengthens by 0.01 Å, and its bond to B, of 1.53 Å, lengthens by 0.06 Å.", "By these energies the crystal can't form from N₂ at 1000 K and 1 bar (−1.03 eV for N), so, of the growths that its competing phases allow, the one that needs the least of that gas is taken, whether or not it is the best. These energies put the crystal 216 meV per atom above its competing phases of other formulas, so it is taken as level with them, which narrows the chemical potentials' range or fixes them.", "The following capture's numbers are only for information, and aren't settled, since the carrier is loosely trapped, and in GaN such a one's emission came out 0.8 eV too low. At a charge of 0 the defect can capture an electron from the conduction-band bottom, which frees 3.99 eV. The atoms then move, by 0.8 amu^½ Å in mass-weighted distance, and give 0.67 eV to phonons, so the emission peaks at 3.33 eV. Of that relaxation, 0.33 eV is the correction for the cell's size, mostly for the ions' polarisation beyond it. The motion and its forces are only those within the cell. By the forces that set off that motion, the phonons' mean energy is 145 meV, and so the Huang–Rhys factor is 4.6. That makes the band 0.73 eV wide at half its height in the cold, and 0.74 eV at 300 K. The two states' parabolas cross 4.1 eV up, which is the classical barrier to capture without light. Any error in HSE06's gap passes into these energies.", "By this method a hole also traps itself in the perfect crystal, by perhaps 0.19 eV, so no more than the rest of its depth binds it to the defect.", "With the Fermi level at the valence-band top, the formation energy is 3.62 eV at a charge of +1. By these runs that charge is never stable, and in a larger cell the defect may not keep it.", "With the Fermi level less than 1.63 eV below the conduction-band bottom its energy is below zero, so it would form until it had pushed the Fermi level back. No growth is in equilibrium with so unstable a crystal. Its own atoms' chemical potentials are on average 0.22 eV higher than those that are used, and one element's may be several times that, which would shift the formation energies, but not the levels.", "In GaN, two holes that spread as far over their neighbours as this one still came out about 0.2 eV too deep in the larger supercell. Only the nearest neighbours are listed, so longer bonds may be left out. HSE06 often makes so wide a gap too narrow, by a few tenths of an eV or, in the widest, by over 2 eV, so levels may lie further from one edge or both than is given, and one just inside the true gap may be missed. The edges' error also passes into the formation energies of charged states, and of those with a shallow or localised carrier."]}, "run_times": {"this_property": ["Our DFT code, r²SCAN single point (14 atoms, 32 k-points): 8 s on 4 vCPUs (Intel Xeon Platinum 8375C).", "Our DFT code, HSE06 single point with band energies (14 atoms, 3×3×3 k-mesh, bands at 5 k-points): 19 s on 16 vCPUs (AMD EPYC).", "Our DFT code, r²SCAN single point with band energies (14 atoms, 54 k-points, bands at 4 k-points): 4 s on 4 vCPUs (Intel Xeon 6975P-C).", "Our DFT code, r²SCAN DFPT Γ-point phonons, permittivity and Born charges with their ground state (14 atoms, 32 k-points, further k-points of its own for the field's response): 32 s on 4 vCPUs (Intel Xeon 6975P-C).", "pydefect, finite-size charge corrections, 13 runs: 2 to 3 s each on 4 vCPUs, summing to 28 s.", "Its runs, timed or not, include those on the perfect crystal, and any on an element, but not those behind its hull of competing phases."]}}